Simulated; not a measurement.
{"formula": "MnCO3", "space_group": "R-3c", "property": "surface energy and band edges", "of": {"face": "(1 0 -1 1)", "termination": "half a plane of MnO2, with CO at 1.00 Å beneath it as cut"}, "method": {"name": "r²SCAN+U (U = 1.7 eV on Mn) on a slab, with HSE06 for the band edges that are marked so", "program": "dft", "known_error": "Magnets with a gap are untested, and on ten faces of other crystals ionisation energies were on average 0.8 eV too low in r²SCAN and 0.4 eV off in HSE06, and up to 1.7 and 1.1 too low. No slab in those tests had a U."}, "notes": ["The slab was started in the crystal's magnetic order, and no other was tried at the face.", "The band edges are the crystal's own, and leave out the face's states in the gap.", "The moments are sizes, for each element's outermost atoms, however deep those lie. Each is within a sphere whose radius is about 0.4 of its atom's shortest bond, so a change in that bond at the face changes the value by that alone.", "The cut leaves half of one plane on each side, and a face that ends in a whole plane can have very different values.", "The cut breaks 11.6 Mn–O (2.20 Å) and 3.9 C–O (1.29 Å) bonds per nm², for the two new faces together.", "With a U, the d or f electrons at a face may have several states, and no other was sought.", "The slab is bare and stoichiometric. A learned potential (PET-OMat) chose its cut and starting positions, from which r²SCAN+U relaxed it, with its middle held. A reconstruction may have been missed.", "The remaining notes are on the crystal's structure and ground state.", "In our tests on oxides of divalent Mn or Ni, the gap in r²SCAN with a U was mostly too narrow, by up to 1.8 eV.", "r²SCAN+U can choose the wrong magnetic order, or give one to a crystal that really has none."], "caution": "Some of these results are doubtful; see the notes after them.", "values": {"surface_energy_J_per_m2": 0.76, "ionisation_energy_eV": 6.02, "electron_affinity_eV": 1.69, "ionisation_energy_hse06_eV": 6.75, "electron_affinity_hse06_eV": 1.32, "gap_at_face_eV": 3.76, "filled_surface_states_above_valence_top_eV": 0.23, "empty_surface_states_below_conduction_bottom_eV": 0.34, "tensile_surface_stress_averaged_over_directions_N_per_m": 0.1, "outer_atoms_move_out_from_slab_middle_A": {"O": {"least": -0.31, "greatest": -0.08}, "Mn": -0.3}, "moment_within_spheres_of_topmost_atoms_μB": {"Mn": 4.11}, "their_moment_within_spheres_in_the_crystal_μB": {"Mn": 4.31}}, "structure": {"cell": {"a": 4.788, "c": 15.629}, "sites": [["Mn", "6b", 0, 0, 0], ["C", "6a", 0, 0, 0.25], ["O", "18e", 0.2686, 0, 0.25]], "relaxed_in": "r²SCAN+U (U = 1.7 eV on Mn)", "starting_structure": "a measured one from the Crystallography Open Database", "slab": {"atoms": 100, "thickness_A": 20.0, "surface_cell": {"a": 4.79, "b": 10.78, "gamma": 90.0}}}, "ground_state": {"method": "r²SCAN+U", "program": "dft", "energy_above_hull_meV_per_atom": 0, "magnetic_order": "antiferromagnetic"}, "notes_on_the_results": {"notes": ["Relaxing forms new C–O bonds of 1.32 Å in place of severed ones.", "It moves O atoms by up to 1.1 Å, so the values are of a face that has rearranged, and may no longer end as it was cut."]}, "run_times": {"this_property": ["The learned potential PET-OMat, first guess at the structure, which DFT may not use (10 atoms): 7 s on 4 vCPUs (Intel Xeon).", "The learned potential PET-OMat, screening and relaxations of candidate slabs, 3 runs (at most 96 atoms): from 86 s (1 face) to 3.7 min (13 faces) on 16 vCPUs, summing to 7.1 min.", "r²SCAN+U relaxation in a fixed cell, 6 runs (spin-polarised, cell with vacuum): from 24 s (30 atoms, 12 k-points, 6 steps) to 2.5 min (100 atoms, 8 k-points, 8 steps) on 16 vCPUs (AMD EPYC), summing to 6.0 min.", "r²SCAN+U single point, 9 runs (spin-polarised, cell with vacuum): from 8 s (30 atoms, 9 k-points) to 77 s (100 atoms, 10 k-points) on 16 vCPUs (AMD EPYC), summing to 4.4 min.", "r²SCAN+U single point, 3 runs (spin-polarised): from 17 s (10 atoms, 135 k-points) to 28 s (20 atoms, 60 k-points) on 4 vCPUs (AMD EPYC), summing to 62 s.", "r²SCAN+U single point with band energies, 3 runs (spin-polarised, cell with vacuum): from 79 s (60 atoms, 15 k-points, bands at 29 k-points) to 2.1 min (100 atoms, 10 k-points, bands at 22 k-points) on 16 vCPUs (AMD EPYC), summing to 4.8 min.", "r²SCAN+U single point with band energies, 2 runs (10 atoms, bands at 1 k-point, spin-polarised): 10 s (4×4×4 k-mesh) and 11 s (108 k-points) on 4 vCPUs (AMD EPYC).", "HSE06 single point with band energies (10 atoms, 4×4×4 k-mesh, bands at 2 k-points, spin-polarised): 24 s on 16 vCPUs (AMD EPYC).", "HSE06 single point, 3 runs (spin-polarised, cell with vacuum): from 9.5 min (40 atoms, 6 k-points) to 45 min (60 atoms, 6 k-points) on 16 vCPUs (AMD EPYC), summing to 65 min.", "Together these used 23 vCPU-hours.", "These runs were for 3 cuts of its faces together."]}}